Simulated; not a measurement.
{"formula": "FeNi", "space_group": "P4/mmm", "property": "surface energy and work function", "of": {"face": "(0 0 1)", "terminations": ["Fe, with Ni at 1.77 Å beneath it as cut", "Ni, with Fe at 1.77 Å beneath it as cut"]}, "method": {"name": "r²SCAN on a slab", "program": "dft", "known_error": "In our r²SCAN tests on four faces of Fe and Ni, work functions were 0.25 to 1.0 eV too low, and Fe's mean surface energy matched measurement; other magnets' are untested."}, "notes": ["The slab was started in the crystal's magnetic order, and no other was tried at the face.", "The surface stress is rough: in our test on one face of a metal, it went from 0.8 to 1.9 N/m with the mesh and the thickness.", "The moments are sizes, for each element's outermost atoms, however deep those lie. Each is within a sphere whose radius is about 0.4 of its atom's shortest bond, so a change in that bond at the face changes the value by that alone.", "The cut breaks 63.3 Fe–Ni (2.51 Å) bonds per nm², for the two new faces together.", "The slab's two sides differ, so its energy and stress are their means, and any pair of numbers is in the order of the terminations.", "The slab is bare and stoichiometric. A learned potential (PET-OMat) chose its cut and starting positions, from which r²SCAN relaxed it, with its middle held. A reconstruction may have been missed, and no other thickness was tried.", "The remaining notes are on the crystal's structure and ground state.", "r²SCAN can give a metal moments that are too large, or that the real one lacks, and can choose the wrong order."], "values": {"mean_surface_energy_J_per_m2": 2.64, "work_function_eV": [4.7, 4.44], "mean_tensile_surface_stress_averaged_over_directions_N_per_m": 2.1, "outer_atoms_move_out_from_slab_middle_A": [{"Fe": -0.02}, {"Ni": -0.07}], "moment_within_spheres_of_topmost_atoms_μB": [{"Fe": 3.07, "Ni": 0.78}, {"Fe": 2.95, "Ni": 0.81}], "their_moment_within_spheres_in_the_crystal_μB": [{"Fe": 2.95, "Ni": 0.76}, {"Fe": 2.95, "Ni": 0.76}]}, "structure": {"cell": {"a": 2.513, "c": 3.533}, "sites": [["Fe", "1a", 0, 0, 0], ["Ni", "1d", 0.5, 0.5, 0.5]], "relaxed_in": "r²SCAN", "starting_structure": "a measured one from the Crystallography Open Database", "slab": {"atoms": 8, "thickness_A": 14.1, "surface_cell": {"a": 2.51, "b": 2.51, "gamma": 90.0}}}, "ground_state": {"method": "r²SCAN", "program": "dft", "energy_above_hull_meV_per_atom": 0, "magnetic_order": "ferromagnetic"}, "run_times": {"this_property": ["The learned potential PET-OMat, first guess at the structure, which DFT may not use (2 atoms): 11 s on 4 vCPUs (Intel Xeon).", "The learned potential PET-OMat, screening and relaxations of candidate slabs, 3 runs (at most 96 atoms): from 12 s (1 face) to 36 s (12 faces) on 16 vCPUs, summing to 73 s.", "r²SCAN relaxation in a fixed cell, 4 runs (spin-polarised, cell with vacuum): from 59 s (8 atoms, 225 k-points, 4 steps) to 7.6 min (24 atoms, 90 k-points, 4 steps) on 16 vCPUs, summing to 12 min.", "r²SCAN single point, 3 runs (spin-polarised, cell with vacuum): from 64 s (12 atoms, 352 k-points) to 7.7 min (24 atoms, 176 k-points) on 16 vCPUs (AMD EPYC), summing to 11 min.", "r²SCAN single point, 5 runs (spin-polarised): from 33 s (2 atoms, 9,196 k-points) to 2.9 min (8 atoms, 484 k-points, cell with vacuum) on 4 vCPUs (AMD EPYC), summing to 7.9 min.", "Together these used 6.9 vCPU-hours.", "These runs were for 4 cuts of its faces together."]}}